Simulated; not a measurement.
{"formula": "La2RhRuO8", "space_group": "P-1", "property": "Bader charges", "method": {"name": "r²SCAN, with Bader's analysis of the density", "program": "our DFT code", "known_error": "In our tests on over 100 crystals, our DFT code's and VASP's mean charges of an element differed by 0.01 e in the median, and by about 0.3 e at most, in perchlorates, where our DFT code's match a calculation with all the electrons."}, "notes": ["Sites are numbered by element in the order of the structure's list, and are given only where an element's atoms differ by 0.05 e or more.", "A Bader charge is not an oxidation state: in a salt it's usually smaller, and in an alloy it also counts how the atoms share the space.", "Our own script averages the atoms' charges, and gives any maximum of the density on a bond between two like atoms of a non-metal or metalloid to those atoms.", "The remaining notes are on the crystal's structure and ground state.", "The ground state leaves out spin–orbit coupling, which is strong on Rh and Ru, and can change or remove the moments, and with them the order and any gap.", "r²SCAN can choose the wrong magnetic order, or give one to a crystal that really has none."], "caution": "The crystal's structure or ground state is in some doubt; see the notes after the results.", "structure": {"cell": {"a": 5.176, "b": 6.057, "c": 6.039, "alpha": 76.41, "beta": 75.07, "gamma": 69.93}, "sites": [["La", "2i", 0.3846, 0.3479, 0.8037], ["Rh", "1a", 0, 0, 0], ["Ru", "1b", 0, 0, 0.5], ["O", "2i", 0.2081, 0.6704, 0.0316], ["O", "2i", 0.2156, 0.0689, 0.6814], ["O", "2i", 0.2401, 0.6774, 0.5225], ["O", "2i", 0.232, 0.0601, 0.1857]], "relaxed_in": "r²SCAN", "starting_structure": "a calculated one from the Alexandria database"}, "values": {"mean_charges_e": {"La": 2.21, "Rh": 1.72, "Ru": 2.18, "O": -1.04}, "charges_of_unlike_sites_e": {"O1": -1.07, "O2": -0.96, "O3": -1.11, "O4": -1.03}, "mean_basin_volumes_Å3": {"La": 18.6, "Rh": 10.2, "Ru": 10.0, "O": 14.0}}, "ground_state": {"method": "r²SCAN", "program": "our DFT code", "energy_above_hull_meV_per_atom": 91, "magnetic_order": "antiferromagnetic"}, "notes_on_the_results": {"notes": ["The remaining notes are on the crystal's structure and ground state.", "In its magnetic order, a distortion shifts atoms by up to 0.02 Å, which is averaged out in the structure that is given.", "Without a U, the gap in r²SCAN of a compound with moments on an open d shell can be several times too narrow."]}, "run_times": {"this_property": ["Our DFT code, r²SCAN single point with Bader charges (48 atoms, 160 k-points, spin-polarised): 6.7 min on 16 vCPUs (AMD EPYC)."]}}